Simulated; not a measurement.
{"formula": "Cu3NbS4", "space_group": "P-43m", "property": "relaxed structure and ground state", "method": {"name": "r²SCAN-L", "program": "VASP 6.6.1", "in_general": "The crystal is relaxed with density functional theory in VASP, a plane-wave PAW code, using r²SCAN-L, a meta-GGA functional that takes the density's Laplacian in place of the orbitals' kinetic energy, with spin. DFT starts from a learned potential's guess (PET-MAD or PET-OMat) where that lies near the starting structure, and from the starting structure too where the guess goes far. A few collinear magnetic orders are tried wherever a moment survives, and the relaxation keeps the starting symmetry unless such an order lowers it. All this is at 0 K, for perfectly ordered crystals, without zero-point energy, spin–orbit coupling, a Hubbard U or long-range dispersion forces. VASP gives the energies, forces and stresses, and our own optimiser moves the atoms and the cell, with the stress corrected for the finite cutoff. With moments it converges badly in VASP at these settings. In our tests on 16 small magnets a tenth of its runs failed, and only four crystals had a result after four or more hours on 16 CPUs. Four elements that it doesn't take here converged in it to energies that seem too low by over 0.1 eV per atom, and a compound could do the same.", "caveats": ["In our tests this functional took one or more elements, which it isn't run on, to energies that seem too low by over 0.1 eV per atom. A compound could do the same."]}, "structure": {"cell": {"a": 5.503}, "sites": [["Cu", "3c", 0, 0.5, 0.5], ["Nb", "1b", 0.5, 0.5, 0.5], ["S", "4e", 0.257, 0.257, 0.257]], "relaxed_in": "r²SCAN-L", "starting_structure": "a measured one from the Crystallography Open Database", "before_relaxation": {"space_group": "P-43m", "cell": {"a": 5.5}, "sites": [["Cu", "3c", 0, 0.5, 0.5], ["Nb", "1b", 0.5, 0.5, 0.5], ["S", "4e", 0.2574, 0.2574, 0.2574]]}}, "values": {"volume_Å3_per_atom": 20.83, "density_g_per_cm3": 4.1, "formation_energy_eV_per_atom": -0.683, "band_gap_eV": 1.73, "least_direct_gap_eV": 2.12, "magnetic_order": "none"}, "measured": ["Measured at 294 K: a = 5.500 Å (Kars et al., Acta Crystallographica E, 2005; COD 2206580). The relaxed volume is 0.2% larger. In the measured cell, the relaxed fractional coordinates put every atom within 0.01 Å of its measured place."], "notes_on_the_results": {"notes": ["Relaxed Cu₃NbS₄: space group P-43m, 8 atoms in the primitive cell, 20.83 Å³ per atom, 4.10 g/cm³", "Neighbours: Cu has 4 S at 2.36 Å and 2 Nb at 2.75 Å [CuS₄ tetrahedron]. Nb has 4 S at 2.32 Å and 6 Cu at 2.75 Å [NbS₄ tetrahedron]. S has 1 Nb at 2.32 Å and 3 Cu at 2.36 Å. The shortest Cu–Cu distance is 3.89 Å.", "Formation energy: −0.683 eV per atom, from fcc Cu (space group Fm-3m), bcc Nb (space group Im-3m) and orthorhombic S₈ (space group Fddd).", "Magnetism: no moments survive from a start with parallel spins.", "Band gap (r²SCAN-L): 1.73 eV, indirect, from R to X. The least direct gap is 2.12 eV, at a point near k = (0.5, 0.5, 0.3). Here k is in the reciprocal axes of the conventional cell."]}, "run_times": {"this_calculation": ["VASP, r²SCAN-L single point, 2 runs (8 atoms): 1.7 min (128 k-points) and 1.9 min (32 k-points, spin-polarised, light settings) on 4 vCPUs (AMD EPYC).", "The learned potential PET-OMat, finite-difference Hessian to precondition DFT's relaxation (8 atoms): 9 s on 4 vCPUs (AMD EPYC).", "VASP, r²SCAN-L relaxation (8 atoms, 32 k-points, 3 steps): 3.0 min on 4 vCPUs (AMD EPYC).", "VASP, r²SCAN-L single point with band energies (8 atoms, 54 k-points, bands at 69 k-points): 3.1 min on 4 vCPUs (AMD EPYC).", "Together these used 40 vCPU-minutes."]}}